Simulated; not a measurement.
{"formula": "SrScSi4N7", "space_group": "P6_3mc", "property": "Pockels effect", "method": {"name": "r²SCAN perturbation theory for χ⁽²⁾, the Raman tensors, the Born charges and the vibrations at Γ, in a clamped cell at 0 K and at low optical frequency", "program": "The DFT code, with our own scripts for combining those by Veithen, Gonze and Ghosez's formula", "known_error": "In our tests on ten bulk crystals with gaps over 1.5 eV in r²SCAN, a main entry was typically 16% from the measured one and 0.6 to 1.3 times it, but three or four times off against films of AlN and GaN, and other entries were rougher."}, "notes": ["r is in Voigt's notation, with x along a and z along c. Symmetry gives the entries that aren't listed, and all change sign in the inverted crystal.", "Each largest value is over all polarisations of the light and directions of the field. The field's sense, which isn't given, is the one that makes r positive, and its parts' signs follow that.", "A field E changes the refractive index n by −n³rE/2.", "The remaining notes are on the crystal's structure and ground state.", "The gap in r²SCAN is typically 20 to 30% too narrow, by our tests."], "values": {"largest_r_pm_per_V": 1.19, "largest_n3r_pm_per_V": 13.0, "largest_n3r_over_the_permittivity_along_the_field_pm_per_V": 0.95, "of_the_largest_r": {"light_polarised": "along c", "field": "along c", "electrons_part_pm_per_V": 0.69, "ions_part_pm_per_V": 0.5, "clamped_permittivity_along_the_field": 13.7, "vibrations_that_give_most": [{"frequency_cm-1": 133, "part_pm_per_V": 0.35, "kinetic_energy": "74% on Sr, 13% on N and 11% on Si"}, {"frequency_cm-1": 713, "part_pm_per_V": -0.22, "kinetic_energy": "81% on N and 19% on Si"}, {"frequency_cm-1": 451, "part_pm_per_V": 0.22, "kinetic_energy": "69% on N and 30% on Si"}]}, "r_pm_per_V": {"r33": 1.19, "r13": -0.51, "r51": -0.37}, "electrons_parts_pm_per_V": {"r33": 0.69, "r13": -0.38, "r51": -0.38}, "ions_parts_pm_per_V": {"r33": 0.5, "r13": -0.13, "r51": 0.01}, "refractive_indices_for_light_polarised": {"across c": 2.215, "along c": 2.217}}, "structure": {"cell": {"a": 5.898, "c": 9.603}, "sites": [["Sr", "2b", "1/3", "2/3", 0], ["Sc", "2b", "1/3", "2/3", 0.3727], ["Si", "2a", 0, 0, 0.4463], ["Si", "6c", 0.1737, 0.8263, 0.6826], ["N", "2a", 0, 0, 0.2546], ["N", "6c", 0.1572, 0.8428, 0.5051], ["N", "6c", 0.4921, 0.5079, 0.7393]], "relaxed_in": "r²SCAN", "starting_structure": "a calculated one from the Materials Cloud three-dimensional crystals database, as copied in the data set Massive Atomic Diversity"}, "ground_state": {"method": "r²SCAN", "program": "dft", "energy_above_hull_meV_per_atom": 0, "magnetic_order": "none"}, "notes_on_the_results": {"notes": ["The electrons' response keeps r²SCAN's own gap, which is about 3.6 eV on its k-mesh, though a mesh can miss the band edges. The cell is clamped, as above its acoustic resonances, so the part that a piezoelectric strain adds is left out.", "The product n³r is largest for about the same light and field as r.", "The ratio of n³r to the clamped permittivity along the field is largest for about the same light and field as r."]}, "run_times": {"this_property": ["r²SCAN DFPT Raman tensors and χ⁽²⁾ with their ground state (26 atoms, 18 k-points, 48-point k-mesh for the density and further k-points of its own for the field's response): 2.0 min on 16 vCPUs (AMD EPYC).", "r²SCAN DFPT Γ-point phonons, permittivity and Born charges with their ground state (26 atoms, 48 k-points, further k-points of its own for the field's response): 65 s on 16 vCPUs (AMD EPYC).", "Together these used 50 vCPU-minutes."]}}